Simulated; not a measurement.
{"material": "Cr(110) on YAlO₃(001) (orthorhombic perovskite structure)", "family": "metal films on oxides and halides", "design": {"metal": "Cr(110)", "substrate": "YAlO3(001)"}, "interface": "Cr(110) on YAlO₃(001) (orthorhombic perovskite structure)", "metal_structure": "bcc", "model": "A clean film on a clean face, at 0 K. It is strained to a common cell with at least six of its atoms to a layer, and never to a smaller one or a multiple of that, even where the two lattices match, so it usually meets the face at many different sites. The work of adhesion is the work to part them, or twice the metal's surface energy if that is less. The contact angle follows from it by the Young–Dupré equation.", "method": "r²SCAN+rVV10 with PAW at 450 eV, in our DFT code. The learned potential PET-MAD searched for the face's reconstruction and the film's placing, and DFT relaxed the lowest that it found, with the ceramic's lower half held and the film's outer layers rigid. There is no dipole correction. Each material's crystal and surface energy, and an insulator's band edges, were calculated once beforehand, and aren't among this design's timed runs.", "check_against_measurements": {"summary": "The work of adhesion was compared with published wetting, mostly read at second hand (Harding 1970, Ogino 1973, Li 1992, Gladkikh 2015, and others). Nearly all is of liquid drops, whose works were divided by 0.78, the median ratio of the liquids' measured tensions to the calculated surface energies. On 46 pairs, changes were 0.73 J/m² off, against 0.84 for predicting none, but changes of substrate alone were no better than predicting none, and Fe, Co and Ni on silica came out about 1 J/m² too low. So the least change is supported only for a change of metal. A single contact angle, fitted to all pairs, does better, at 0.60. Pairs that reacted in the laboratory were left out, though some are allowed here, such as Ti on MgO. The angle was not scored, and the height and the barrier are unchecked. Three pairs that were found later, on Y₂O₃ and BaTiO₃, were missed by 0.4 to 0.6 J/m², and leave those figures nearly as they are. Only 16 of the listed crystals were compared, so the rest are unchecked, as are films of Sb, Bi and compounds.", "properties": {"work of adhesion": {"bar": "missed, with an error in a change of 0.73 J/m² where at most 0.45 was allowed, and 73% of signs right where 80% were needed", "least_change_taken_as_resolved": "0.8 J/m²"}}, "failed": {"a work of adhesion's change between two substrates": "an error in a change of 0.68 J/m², against a bar of 0.45 and 0.60 for predicting no change"}}, "known_limit": "The work to part is the strained film's, while the metal's surface energy is the unstrained one. The contact angle, the cap on the work of adhesion and any interface energy therefore mix the two, and may be biased where the strain changes the film's area by over 5%, as it does in this cell. The size of that bias wasn't calculated.", "warnings": ["This method makes chromium far too magnetic, with 2.4 to 2.8 μB inside test films and a lattice constant of 2.945 Å in our DFT code, and 2.7 μB and 2.950 Å for the crystal in VASP, against a measured 0.62 μB and 2.884 Å (as quoted by Harris-Lee et al. 2021, arXiv:2103.02532). Held nonmagnetic, in cells of other strains, its surface energy was a quarter higher, and its work to part about 0.1 J/m² higher on three oxides and 1.0 higher on one nitride. So its values needn't be real chromium's.", "The pair was screened for reactions by a potential with no spin, which can miss this metal's."], "work_of_adhesion_J_per_m2": 2.15, "work_to_part_J_per_m2": 2.15, "work_to_part_before_sides_relax_J_per_m2": 2.84, "work_to_part_by_PET_MAD_J_per_m2": 2.16, "given_back_as_sides_relax_J_per_m2": {"film": 0.12, "ceramic": 0.57}, "contact_angle_degrees": 108, "metal_surface_energy_J_per_m2": 3.13, "ceramic_surface_energy_mean_of_both_faces_J_per_m2": 2.05, "first_layer_above_highest_ceramic_atom_angstrom": 1.63, "first_layer_to_nearest_ceramic_atom": {"Cr–O": {"least_angstrom": 2.01, "mean_angstrom": 2.28, "film_atoms": 6, "film_atoms_near_the_least": 5, "near_means_within_angstrom": 0.35}, "Cr–Y": {"least_angstrom": 2.88, "mean_angstrom": 3.27, "film_atoms": 6, "film_atoms_near_the_least": 3, "near_means_within_angstrom": 0.35}, "Cr–Al": {"least_angstrom": 2.75, "mean_angstrom": 3.2, "film_atoms": 6, "film_atoms_near_the_least": 2, "near_means_within_angstrom": 0.35}}, "in_the_top_angstrom_of_a_cell_of_the_bare_face": "3 O, 2 Y and 2 Al", "area_angstrom2": 39.1, "film_principal_strains": [0.0411, 0.0205], "angle_as_laid_between_film_shortest_in_plane_bond_and_face_shortest_repeat_degrees": 0.0, "k_mesh": [5, 4, 1], "electron_barrier_with_HSE06_edges_eV": 2.84, "ceramic_HSE06_gap_on_its_mesh_eV": 7.38, "barrier_range_over_the_middle_atoms_eV": 0.53, "barrier_definition": "The bulk's HSE06 conduction edge, lined up on the electrostatic potential at the slab's middle atoms, less the slab's r²SCAN+rVV10 Fermi level. The range is the span of those atoms' line-ups. That span is between single sites of a thin, relaxed slab, and isn't the mean's error. In 173 test designs the innermost atoms alone moved the mean by at most about 0.25 eV.", "bulk_HSE06_and_r2SCAN_edges_seconds_on_16_CPUs": 37, "crystals": ["YAlO₃ is indexed in Pnma, with a = 5.310 Å, b = 7.362 Å, c = 5.168 Å, as DFT relaxed it. It started from the Materials Project's entry mp-3792, which PET-MAD relaxed first."], "structure_relaxed_by_PET_MAD": {"cell_angstrom": [[5.31, 0.0, 0.0], [0.0, 7.362, 0.0], [0.0, 0.0, 28.038]], "elements": ["O", "O", "O", "Y", "Al", "Al", "Y", "O", "O", "O", "O", "O", "O", "Y", "Al", "Al", "Y", "O", "O", "O", "O", "O", "O", "Y", "Al", "Al", "Y", "O", "O", "O", "O", "O", "O", "Y", "Al", "Al", "Y", "O", "O", "O", "Cr", "Cr", "Cr", "Cr", "Cr", "Cr", "Cr", "Cr", "Cr", "Cr", "Cr", "Cr", "Cr", "Cr", "Cr", "Cr", "Cr", "Cr", "Cr", "Cr", "Cr", "Cr", "Cr", "Cr"], "positions_angstrom": [[4.372, 0.128, 5.5], [4.372, 3.552, 5.5], [2.663, 5.521, 6.019], [0.112, 1.84, 6.329], [2.821, 7.311, 6.464], [2.821, 3.731, 6.464], [5.104, 5.521, 6.278], [2.458, 1.84, 6.543], [1.14, 3.955, 7.418], [1.14, 7.088, 7.418], [3.743, 7.078, 8.01], [3.744, 3.965, 8.01], [5.176, 1.84, 8.546], [2.369, 5.521, 8.914], [0.015, 7.361, 8.976], [0.015, 3.682, 8.976], [2.898, 1.84, 9.026], [0.138, 5.521, 9.398], [1.557, 3.358, 10.051], [1.557, 0.323, 10.051], [4.235, 0.309, 10.547], [4.234, 3.373, 10.545], [2.789, 5.522, 11.179], [0.272, 1.844, 11.487], [2.665, 7.359, 11.578], [2.666, 3.686, 11.573], [5.058, 5.521, 11.612], [2.537, 1.841, 11.958], [1.105, 4.023, 12.67], [1.108, 7.022, 12.698], [3.767, 7.056, 13.148], [3.78, 3.979, 13.162], [5.202, 1.834, 13.724], [2.416, 5.51, 14.136], [-0.022, 7.4, 14.192], [0.03, 3.638, 14.214], [2.875, 1.87, 14.175], [0.107, 5.542, 14.791], [1.619, 3.414, 15.167], [1.595, 0.3, 15.291], [4.627, 4.554, 16.658], [6.574, 2.044, 16.701], [8.385, 7.129, 16.68], [7.697, 4.306, 16.798], [4.094, 1.972, 16.861], [5.708, 6.814, 16.68], [6.636, 5.65, 18.522], [8.419, 3.189, 18.591], [4.903, 8.071, 18.575], [5.756, 3.248, 18.561], [7.505, 8.129, 18.548], [3.957, 5.697, 18.565], [4.866, 4.433, 20.456], [6.636, 1.979, 20.456], [8.407, 6.887, 20.456], [7.522, 4.433, 20.456], [3.981, 1.979, 20.456], [5.751, 6.887, 20.456], [6.636, 5.66, 22.538], [8.407, 3.206, 22.538], [4.866, 8.114, 22.538], [5.751, 3.206, 22.538], [7.522, 8.114, 22.538], [3.981, 5.66, 22.538]]}, "structure_relaxed_by_DFT": {"cell_angstrom": [[5.31, 0.0, 0.0], [0.0, 7.362, 0.0], [0.0, 0.0, 28.038]], "elements": ["O", "O", "O", "Y", "Al", "Al", "Y", "O", "O", "O", "O", "O", "O", "Y", "Al", "Al", "Y", "O", "O", "O", "O", "O", "O", "Y", "Al", "Al", "Y", "O", "O", "O", "O", "O", "O", "Y", "Al", "Al", "Y", "O", "O", "O", "Cr", "Cr", "Cr", "Cr", "Cr", "Cr", "Cr", "Cr", "Cr", "Cr", "Cr", "Cr", "Cr", "Cr", "Cr", "Cr", "Cr", "Cr", "Cr", "Cr", "Cr", "Cr", "Cr", "Cr"], "positions_angstrom": [[4.372, 0.128, 5.5], [4.372, 3.552, 5.5], [2.663, 5.521, 6.019], [0.112, 1.84, 6.329], [2.821, 7.311, 6.464], [2.821, 3.731, 6.464], [5.104, 5.521, 6.278], [2.458, 1.84, 6.543], [1.14, 3.955, 7.418], [1.14, 7.088, 7.418], [3.743, 7.078, 8.01], [3.744, 3.965, 8.01], [5.176, 1.84, 8.546], [2.369, 5.521, 8.914], [0.015, 7.361, 8.976], [0.015, 3.682, 8.976], [2.898, 1.84, 9.026], [0.138, 5.521, 9.398], [1.557, 3.358, 10.051], [1.557, 0.323, 10.051], [4.227, 0.317, 10.522], [4.225, 3.362, 10.52], [2.786, 5.522, 11.158], [0.269, 1.842, 11.516], [2.667, 7.368, 11.568], [2.664, 3.675, 11.568], [5.047, 5.511, 11.63], [2.544, 1.837, 11.957], [1.101, 3.98, 12.615], [1.103, 7.04, 12.625], [3.76, 7.083, 13.129], [3.758, 3.966, 13.125], [5.21, 1.842, 13.753], [2.416, 5.541, 14.118], [0.031, 7.352, 14.137], [0.052, 3.675, 14.161], [2.867, 1.892, 14.187], [0.058, 5.503, 14.58], [1.648, 3.555, 15.181], [1.598, 0.235, 15.194], [4.708, 5.004, 16.62], [6.46, 2.555, 16.852], [8.312, 7.49, 16.754], [7.494, 4.855, 16.91], [3.951, 2.525, 16.924], [5.66, 7.441, 16.863], [6.571, 6.195, 18.855], [8.363, 3.751, 18.901], [4.806, 8.636, 18.896], [5.687, 3.753, 18.891], [7.46, 8.647, 18.885], [3.913, 6.205, 18.848], [4.808, 4.973, 20.937], [6.578, 2.519, 20.937], [8.348, 7.427, 20.937], [7.463, 4.973, 20.938], [3.923, 2.519, 20.938], [5.693, 7.427, 20.938], [6.578, 6.2, 23.02], [8.348, 3.746, 23.02], [4.808, 8.654, 23.02], [5.693, 3.746, 23.02], [7.463, 8.654, 23.02], [3.923, 6.2, 23.02]]}, "run_times": ["search of a film's placings with PET-MAD (64 atoms): 60 s on 16 vCPUs (AMD EPYC).", "r²SCAN+rVV10 relaxation of a slab in our DFT code, 6 runs (24 to 64 atoms): 72 to 639 s each on 16 vCPUs (AMD EPYC, Intel Xeon).", "r²SCAN+rVV10 levels of a slab in our DFT code (64 atoms): 76 s on 16 vCPUs (AMD EPYC)."]}